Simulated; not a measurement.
{"formula": "Ti2IrGa3", "space_group": "P6_3/mmc", "property": "magnetic moments under pressure", "method": {"name": "r²SCAN, from cells of slightly less and more volume with the shape and atoms relaxed, at 0 K", "program": "dft", "known_error": "In our tests of r²SCAN on three strongly magnetic metals, the net moment's fall with pressure was within 12% of the measured one in two of them, but three times too small in YFe₂, and in 29 crystals whose d ln m/d ln V was 1 or more, another meta-GGA found no magnetic order in half, and typically differed by a factor of two in the rest."}, "notes": ["The values leave out spin–orbit coupling."], "caution": "The crystal's structure or ground state is in some doubt; see the notes after the results.", "values": {"log_moment_slope_with_log_volume": 2.73, "hydrostatic_bulk_modulus_GPa": 139}, "structure": {"cell": {"a": 4.313, "c": 11.505}, "sites": [["Ti", "4e", 0, 0, 0.1321], ["Ir", "2c", "1/3", "2/3", 0.25], ["Ga", "2d", "1/3", "2/3", 0.75], ["Ga", "4f", "1/3", "2/3", 0.0255]], "relaxed_in": "r²SCAN", "starting_structure": "a calculated one from the Alexandria database"}, "ground_state": {"method": "r²SCAN", "program": "dft", "energy_above_hull_meV_per_atom": 19, "magnetic_order": "antiferromagnetic"}, "notes_on_the_results": {"notes": ["With 2% less and more volume (steps of 0.02 in ln V), and the shape and atoms relaxed, in the same magnetic order, the pressure changes by +2.91 and −2.64 GPa, which is a bulk modulus of 139 GPa. Each 1% of volume changes a by 0.26% and c by 0.47%.", "The integral of the spin density's size, which is 0.23 μB per atom, changes by −5.32% when squeezed and by +5.60% when stretched, so d ln m/d ln V is 2.73.", "The remaining notes are on the crystal's structure and ground state.", "Only some starts reach its moments, and DFT often gives such a metal moments that the real one lacks, so this one's may not be real."]}, "run_times": {"this_property": ["r²SCAN relaxation in a fixed cell, 8 runs (24 atoms, 240 k-points, spin-polarised): from 43 s (3 steps) to 2.3 min (4 steps) on 16 vCPUs, summing to 13 min."]}}